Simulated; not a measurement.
{"formula": "V5W3", "space_group": "Cmmm", "property": "relaxed structure and formation energy", "method": {"name": "r²SCAN", "program": "dft", "known_error": "On alloys and other crystals with few anions or none in our tests, it missed measured formation enthalpies by 0.05 eV per atom and volumes by 1.5% on average."}, "notes": ["A learned potential took the relaxation's first steps, and DFT finished it. No distortion of lower symmetry was looked for, except any that an order of spins or orbitals brings, so the crystal may be unstable against one.", "The values with spin–orbit coupling rest on a further run, with no atom moved. All the others leave it out.", "The hull is built from a list of measured and predicted phases of these elements, in the same method. Most of those were relaxed by a learned potential and then loosely by DFT, which in a few left the potential's cell as it was.", "In our tests the cohesive energies of 22 transition metals missed by 0.4 eV per atom on average, and a compound carries its elements' errors in proportion.", "The states at the Fermi level are averaged over about 0.1 eV.", "A label such as V1 counts that element's sites, in the structure's order.", "The formation energy is relative to bcc V and bcc W.", "Our list of phases has no other structure of this formula, so none was compared."], "values": {"formation_energy_eV_per_atom": -0.054, "energy_above_hull_meV_per_atom": 12, "cohesive_energy_eV_per_atom": 5.96, "band_gap_eV": 0.0, "states_at_fermi_level_per_eV_per_atom": 1.08, "unenhanced_sommerfeld_coefficient_mJ_per_K2_per_mol_of_atoms": 2.55, "density_g_per_cm3": 11.74, "volume_Å3_per_atom": 14.25, "magnetic_order": "none", "formation_energy_with_spin_orbit_eV_per_atom": -0.047, "band_gap_with_spin_orbit_eV": 0.0, "states_at_fermi_level_with_spin_orbit_per_eV_per_atom": 1.11, "dimensions_of_bonding": 3, "is_polar": false, "nearest_neighbours_Å": {"V–V": 2.61, "V–W": 2.61}, "neighbours": {"V1": "10 V (4 at 2.61, 4 at 3.05 and 2 at 3.06 Å) and 4 W at 2.65 Å", "V2": "6 W (4 at 2.61 and 2 at 3.05 Å) and 8 V (4 at 2.68, 2 at 3.05 and 2 at 3.06 Å)", "V3": "8 V (2 at 2.61, 4 at 2.68 and 2 at 3.06 Å) and 6 W (2 at 2.61, 2 at 3.02 and 2 at 3.08 Å)", "W1": "8 V (4 at 2.61 and 4 at 3.05 Å) and 6 W (4 at 2.71 and 2 at 3.06 Å)", "W2": "10 V (6 at 2.61 to 2.65 and 4 at 3.02 to 3.08 Å) and 4 W (2 at 2.71 and 2 at 3.06 Å)"}, "lowest_mixture_of_other_formulas": [{"formula": "VW", "space_group": "Imma", "share_of_atoms": 0.708, "formation_energy_eV_per_atom": -0.083, "structure_is_from": "OQMD"}, {"formula": "V13W", "space_group": "P2/m", "share_of_atoms": 0.292, "formation_energy_eV_per_atom": -0.022, "structure_is_from": "our own calculations"}], "energy_above_that_mixture_meV_per_atom": 12}, "structure": {"cell": {"a": 8.464, "b": 8.798, "c": 3.062}, "sites": [["V", "2a", 0, 0, 0], ["V", "4e", 0.25, 0.25, 0], ["V", "4h", 0.2497, 0, 0.5], ["W", "2b", 0.5, 0, 0], ["W", "4j", 0, 0.2452, 0.5]], "relaxed_in": "r²SCAN", "before_relaxation": {"source": "a calculated one from the Alexandria database", "space_group": "Cmmm", "cell": {"a": 8.568, "b": 8.788, "c": 3.078}, "sites": [["V", "2a", 0, 0, 0], ["V", "4e", 0.25, 0.25, 0], ["V", "4h", 0.2494, 0, 0.5], ["W", "2b", 0.5, 0, 0], ["W", "4j", 0, 0.245, 0.5]]}}, "notes_on_the_results": {"notes": ["The relaxed crystal is itself among the listed phases, one from Alexandria.", "No lower state came from starting with parallel or opposed spins."]}, "run_times": {"relaxation_and_ground_state": ["The learned potential PET-OMat, first guess at the structure, which DFT may not use (8 atoms): 10 s on 4 vCPUs (AMD EPYC).", "r²SCAN single point, 13 runs (8 atoms): from 6 s (288 k-points, light settings) to 6.2 min (288 k-points, spin-polarised, light settings) on 4 vCPUs, summing to 24 min.", "r²SCAN single point, 5 runs (16 atoms, 144 k-points, spin-polarised, light settings): 47 s to 2.0 min each on 16 vCPUs, summing to 5.9 min.", "r²SCAN relaxation, 2 runs (8 atoms): 27 s (324 k-points, 7 steps) and 98 s (768 k-points, 8 steps) on 16 vCPUs.", "r²SCAN single point with band energies (8 atoms, 400 k-points, bands at 322 k-points): 16 s on 16 vCPUs (AMD EPYC).", "r²SCAN single point with density of states (8 atoms, 216 k-points, 1,728-point k-mesh for the density of states): 13 s on 16 vCPUs (AMD EPYC).", "r²SCAN+SOC single point with density of states (8 atoms, 216 k-points, 1,728-point k-mesh for the density of states): 2.1 min on 16 vCPUs (AMD EPYC).", "Together these used 4.4 vCPU-hours."]}}